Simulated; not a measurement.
{"formula": "K2Sc2Sb2O", "space_group": "I4/mmm", "property": "electric field gradients and quadrupole couplings", "method": {"name": "r²SCAN+rVV10", "program": "dft", "known_error": "In our tests on 74 crystals, 83 quadrupole couplings of various elements lay typically 10% from the measured ones, and within 25% four times in five, though small ones can be far off."}, "notes": ["The gradients are for atoms at rest. Vzz is the tensor's principal value of largest size. A coupling is the size of eQVzz/h, for the isotope's tabulated quadrupole moment Q (Stone, IAEA, INDC(NDS)-0833, 2021).", "Spin–orbit coupling is left out, which can move the gradients at and beside Sb. In our tests it moved some heavy elements' by next to nothing, and Bi's in Bi₂Se₃ by over half.", "The remaining notes are on the crystal's structure and ground state.", "The ground state's two gaps alone don't show whether spin–orbit coupling has inverted the bands."], "caution": "Some of these results are doubtful; see the notes after them.", "structure": {"cell": {"a": 4.48, "c": 17.907}, "sites": [["K", "4e", 0, 0, 0.1802], ["Sc", "4c", 0, 0.5, 0], ["Sb", "4e", 0, 0, 0.389], ["O", "2a", 0, 0, 0]], "relaxed_in": "r²SCAN+rVV10", "starting_structure": "a calculated one from the Alexandria database"}, "values": {"sites": {"K": {"Vzz_1e21_V_per_m2": 0.59, "asymmetry": 0.0, "isotope": "39K", "quadrupole_coupling_size_MHz": 0.861, "highest_NQR_line_MHz": 0.43}, "Sc": {"Vzz_1e21_V_per_m2": -1.98, "asymmetry": 0.91, "isotope": "45Sc", "quadrupole_coupling_size_MHz": 10.6, "highest_NQR_line_MHz": 2.06}, "Sb": {"Vzz_1e21_V_per_m2": 0.98, "asymmetry": 0.0, "Vzz_axis": "along c", "isotope": "121Sb", "quadrupole_coupling_size_MHz": 12.8, "highest_NQR_line_MHz": 3.85}, "O": {"Vzz_1e21_V_per_m2": -2.67, "asymmetry": 0.0, "isotope": "17O", "quadrupole_coupling_size_MHz": 1.65, "highest_NQR_line_MHz": 0.496}}}, "ground_state": {"method": "r²SCAN+rVV10", "program": "dft", "energy_above_hull_meV_per_atom": 13, "magnetic_order": "none"}, "notes_on_the_results": {"notes": ["By Löwdin's projections, Sb's p orbital along the axis of Vzz holds 1.47 electrons, and the two across it 1.45 each on average. These counts move charge from anions to cations, so they compare only between sites with like neighbours, and to about 0.03 electron. In our tests an imbalance of under 0.2 electron followed the gradient poorly.", "At K, Sc and O, a coarser mesh of k-points may change the gradient by up to a quarter, or by 0.04 × 10²¹ V/m² where it is small.", "Where the asymmetry is near 1, Vzz's sign and axis say little.", "The remaining notes are on the crystal's structure and ground state.", "The ground state's bands, in r²SCAN+rVV10, touch or overlap only slightly, and that functional can close a real gap."]}, "run_times": {"this_property": ["r²SCAN+rVV10 single point with electric field gradients, 2 runs (7 atoms): 9 s (1,125 k-points) and 11 s (2,352 k-points) on 16 vCPUs (Intel Xeon).", "r²SCAN+rVV10 single point (7 atoms, 512 k-points): 26 s on 4 vCPUs (Intel Xeon).", "Together these used 7.1 vCPU-minutes."]}}